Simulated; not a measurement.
{"formula": "C12H11Cl3N3Ru", "space_group": "P-1", "property": "electric field gradients and quadrupole couplings", "method": {"name": "r²SCAN+rVV10", "program": "dft", "known_error": "In our tests on 74 crystals, none a known magnet or with a U, 83 quadrupole couplings lay typically 10% from the measured ones, but small ones can be far off, and in four salts with nearly degenerate d orbitals Fe's Mössbauer splittings were mostly 1.6 to 3 times too large."}, "notes": ["The gradients are for atoms at rest. Vzz is the tensor's principal value of largest size. A coupling is the size of eQVzz/h, for the isotope's tabulated quadrupole moment Q (Stone, IAEA, INDC(NDS)-0833, 2021). A site's number counts its element's sites in the structure's order.", "The gradients are those of the magnetic state, whose order, uneven filling of the orbitals or slight distortion can give a site a gradient or an asymmetry that the structure's symmetry forbids. Where it makes a site's atoms differ, the largest is given. An NQR line leaves out the hyperfine field of that order, which would split it.", "Our tests had no ²H, and no ¹⁴N in a molecule. Where water or a CH₃, NH₃ or NH₄ group turns, a measured coupling is an average, and can be far smaller.", "The remaining notes are on the crystal's structure and ground state.", "Without a U, the gap in r²SCAN+rVV10 of a compound with moments on an open d shell can be several times too narrow.", "r²SCAN+rVV10 can choose the wrong magnetic order, or give one to a crystal that really has none."], "caution": "Some of these results are doubtful; see the notes after them.", "structure": {"cell": {"a": 6.843, "b": 7.954, "c": 12.602, "alpha": 87.04, "beta": 88.87, "gamma": 88.97}, "sites": [["Ru", "2i", 0.1809, 0.362, 0.27], ["C", "2i", -0.0051, 0.8607, 0.1874], ["C", "2i", 0.0919, 0.7062, 0.1992], ["C", "2i", 0.1227, 0.8238, 0.575], ["C", "2i", 0.1467, 0.3925, 0.6793], ["C", "2i", 0.1771, 0.1124, 0.7558], ["C", "2i", 0.2487, 0.2407, 0.6876], ["C", "2i", 0.2692, 0.8902, 0.5016], ["C", "2i", 0.2799, 0.6683, 0.1493], ["C", "2i", 0.3506, 0.4131, 0.9196], ["C", "2i", 0.3799, 0.7815, 0.0812], ["C", "2i", 0.4341, 0.2606, 0.9548], ["C", "2i", 0.4587, 0.5225, 0.854], ["N", "2i", 0.0082, 0.7674, 0.6342], ["N", "2i", 0.0191, 0.5813, 0.2653], ["N", "2i", 0.3583, 0.5149, 0.1779], ["H", "2i", 0.0542, 0.9615, 0.1364], ["H", "2i", 0.1978, 0.4955, 0.6275], ["H", "2i", 0.2046, 0.45, 0.9445], ["H", "2i", 0.2542, -0.0074, 0.7652], ["H", "2i", 0.2417, 0.8503, 0.4217], ["H", "2i", 0.2669, 0.0276, 0.4993], ["H", "2i", 0.3116, 0.9007, 0.0576], ["H", "2i", 0.3837, 0.2273, 0.6424], ["H", "2i", 0.3541, 0.1777, 1.0102], ["H", "2i", 0.4121, 0.8414, 0.5272], ["H", "2i", 0.4015, 0.6448, 0.827], ["Cl", "2i", 0.0083, 0.2863, 0.1192], ["Cl", "2i", 0.334, 0.451, 0.4195], ["Cl", "2i", 0.3843, 0.1173, 0.2623]], "relaxed_in": "r²SCAN+rVV10", "starting_structure": "a measured one from the Crystallography Open Database"}, "values": {"sites": {"Ru": {"Vzz_1e21_V_per_m2": -24.2, "asymmetry": 0.32, "isotope": "101Ru", "quadrupole_coupling_size_MHz": 269, "highest_NQR_line_MHz": 79.1}, "C1": {"Vzz_1e21_V_per_m2": 3.25, "asymmetry": 0.24}, "C2": {"Vzz_1e21_V_per_m2": -2.46, "asymmetry": 0.73}, "C3": {"Vzz_1e21_V_per_m2": -3.47, "asymmetry": 0.05}, "C4": {"Vzz_1e21_V_per_m2": -3.16, "asymmetry": 0.96}, "C5": {"Vzz_1e21_V_per_m2": 4.12, "asymmetry": 0.08}, "C6": {"Vzz_1e21_V_per_m2": 3.08, "asymmetry": 0.09}, "C7": {"Vzz_1e21_V_per_m2": 2.25, "asymmetry": 0.09}, "C8": {"Vzz_1e21_V_per_m2": -2.24, "asymmetry": 0.69}, "C9": {"Vzz_1e21_V_per_m2": 3.35, "asymmetry": 0.17}, "C10": {"Vzz_1e21_V_per_m2": 2.96, "asymmetry": 0.22}, "C11": {"Vzz_1e21_V_per_m2": 3.75, "asymmetry": 0.06}, "C12": {"Vzz_1e21_V_per_m2": -3.15, "asymmetry": 0.9}, "N1": {"Vzz_1e21_V_per_m2": -4.45, "asymmetry": 0.07, "isotope": "14N", "quadrupole_coupling_size_MHz": 2.2, "highest_NQR_line_MHz": 1.68}, "N2": {"Vzz_1e21_V_per_m2": -3.95, "asymmetry": 0.22, "isotope": "14N", "quadrupole_coupling_size_MHz": 1.95, "highest_NQR_line_MHz": 1.57}, "N3": {"Vzz_1e21_V_per_m2": -4.41, "asymmetry": 0.09, "isotope": "14N", "quadrupole_coupling_size_MHz": 2.18, "highest_NQR_line_MHz": 1.68}, "H1": {"Vzz_1e21_V_per_m2": 2.83, "asymmetry": 0.07, "isotope": "2H", "quadrupole_coupling_size_MHz": 0.196, "highest_NQR_line_MHz": 0.15}, "H2": {"Vzz_1e21_V_per_m2": 2.83, "asymmetry": 0.08, "isotope": "2H", "quadrupole_coupling_size_MHz": 0.196, "highest_NQR_line_MHz": 0.15}, "H3": {"Vzz_1e21_V_per_m2": 2.8, "asymmetry": 0.03, "isotope": "2H", "quadrupole_coupling_size_MHz": 0.193, "highest_NQR_line_MHz": 0.146}, "H4": {"Vzz_1e21_V_per_m2": 2.77, "asymmetry": 0.03, "isotope": "2H", "quadrupole_coupling_size_MHz": 0.191, "highest_NQR_line_MHz": 0.145}, "H5": {"Vzz_1e21_V_per_m2": 2.75, "asymmetry": 0.05, "isotope": "2H", "quadrupole_coupling_size_MHz": 0.19, "highest_NQR_line_MHz": 0.145}, "H6": {"Vzz_1e21_V_per_m2": 2.74, "asymmetry": 0.04, "isotope": "2H", "quadrupole_coupling_size_MHz": 0.189, "highest_NQR_line_MHz": 0.144}, "H7": {"Vzz_1e21_V_per_m2": 2.93, "asymmetry": 0.08, "isotope": "2H", "quadrupole_coupling_size_MHz": 0.203, "highest_NQR_line_MHz": 0.156}, "H8": {"Vzz_1e21_V_per_m2": 2.88, "asymmetry": 0.04, "isotope": "2H", "quadrupole_coupling_size_MHz": 0.199, "highest_NQR_line_MHz": 0.152}, "H9": {"Vzz_1e21_V_per_m2": 2.85, "asymmetry": 0.04, "isotope": "2H", "quadrupole_coupling_size_MHz": 0.197, "highest_NQR_line_MHz": 0.15}, "H10": {"Vzz_1e21_V_per_m2": 2.66, "asymmetry": 0.05, "isotope": "2H", "quadrupole_coupling_size_MHz": 0.184, "highest_NQR_line_MHz": 0.14}, "H11": {"Vzz_1e21_V_per_m2": 2.75, "asymmetry": 0.06, "isotope": "2H", "quadrupole_coupling_size_MHz": 0.19, "highest_NQR_line_MHz": 0.145}, "Cl1": {"Vzz_1e21_V_per_m2": 16.0, "asymmetry": 0.35, "Vzz_axis": "towards a neighbouring Ru", "isotope": "35Cl", "quadrupole_coupling_size_MHz": 31.6, "highest_NQR_line_MHz": 16.1}, "Cl2": {"Vzz_1e21_V_per_m2": 16.3, "asymmetry": 0.44, "Vzz_axis": "towards a neighbouring Ru", "isotope": "35Cl", "quadrupole_coupling_size_MHz": 32.2, "highest_NQR_line_MHz": 16.6}, "Cl3": {"Vzz_1e21_V_per_m2": 14.8, "asymmetry": 0.32, "Vzz_axis": "towards a neighbouring Ru", "isotope": "35Cl", "quadrupole_coupling_size_MHz": 29.2, "highest_NQR_line_MHz": 14.8}}}, "ground_state": {"method": "r²SCAN+rVV10", "program": "dft", "energy_above_hull_meV_per_atom": 242, "magnetic_order": "ferromagnetic", "kind_of_order_is_decided_in_this_method": false}, "notes_on_the_results": {"notes": ["By Löwdin's projections, Cl1's p orbital along the axis of Vzz holds 1.66 electrons, and the two across it 1.93 each on average; Cl2's p orbital along the axis of Vzz holds 1.62 electrons, and the two across it 1.93 each on average; Cl3's p orbital along the axis of Vzz holds 1.68 electrons, and the two across it 1.94 each on average. These counts move charge from anions to cations, so they compare only between sites with like neighbours, and to about 0.03 electron. In our tests such counts followed large changes of a gradient, but not always those of about 10%.", "Where the asymmetry is near 1, Vzz's sign and axis say little.", "The remaining notes are on the crystal's structure and ground state.", "Its volume ends 5% smaller than in the measured structure from which it began. The calculation leaves out thermal and zero-point expansion.", "The magnetic order is undecided, since the lowest states are too close to rank with confidence.", "The ground state leaves out spin–orbit coupling, which is strong on Ru, and can change or remove the moments, and with them the order and any gap."]}, "run_times": {"this_property": ["r²SCAN+rVV10 single point with electric field gradients (60 atoms, 60 k-points, spin-polarised): 94 s on 16 vCPUs (AMD EPYC).", "r²SCAN+rVV10 single point (60 atoms, 60 k-points, spin-polarised): 1.7 min on 16 vCPUs (AMD EPYC).", "Together these used 52 vCPU-minutes."]}}